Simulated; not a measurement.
{"subject": "A step of wet etching: the Si–F bond of Si(OH)₃–F, attacked in water by H₃O⁺ (hydrolysis), with 1 further water molecule", "context": "The molecule can be a dissolved product of etching. The etchant is met in acid baths. Clusters and etchants are crossed systematically, so this needn't be a workable etch, and one step's rate isn't a film's etch rate.", "cluster_smiles": "O[Si:1](O)(O)[F:2]", "etchant_smiles": "[OH3+:3]", "numbered_atoms": "1 is the centre, 2 leaves it, and 3 or an atom like it attacks. Protons on N, O, S and halogens are free to move, so the names are of the starting forms.", "total_charge": 1, "method": {"search": "A learned potential (OrbMol-v2), with a correction for the solvent that we fitted to DFT, searched at random for the complexes, intermediates and saddles, with protons passing directly or by way of the other molecules. It kept only paths on which the named etchant breaks the named bond, though a water may bind the centre too, and which leave the cluster's other bonds whole. So an attack by another of the molecules, on another bond or on a capping group may be faster. Most of that search ran on a quicker network that we taught to copy the potential, which then refined the lowest. All structures are closed shells, so no path by way of radicals, or of the solid's own electrons and holes, was searched.", "structures_and_vibrations": "B3LYP-D4 in PySCF, in a C-PCM continuum of water with SMD's radii (but at least 2 Å for metals), then converged the lowest candidates, followed each saddle downhill to both its ends by relaxations in short steps, and gave the vibrations, by differences of its forces. Its basis is def2-SVP on H to F, and def2-TZVP on heavier atoms without the main groups' f functions, with diffuse functions on N, chalcogens and halogens. Every structure, vibration and energy here is from DFT or beyond. ", "energies": "Final energies are single points by PySCF, in the def2-TZVPD basis with density fitting, in SMD's continuum of water at 25 °C, with SMD18's radii for Br and I and at least 2 Å for each metal. Elements past Kr have def2's scalar-relativistic core potentials, and there is no other relativity, no spin–orbit coupling and no counterpoise correction. The second continuum is C-PCM, with 1.2 times the van der Waals radii (1.32 Å for H, and at least 2.4 Å for metals) and no surface tensions. The values in a vacuum are on the same structures. There most ions with two or more negative charges don't bind their last electrons, which only the basis holds in. CCSD(T) is a composite estimate of its basis limit in a vacuum, with ωB97M-V's solvation energy added: Hartree–Fock in quadruple zeta, MP2's correlation extrapolated from triple and quadruple zeta (both by PySCF), and Psi4's DLPNO-CCSD(T) less its local MP2 in triple zeta, with its normal cut-offs, but for a tight one on pairs and looser ones on triples. The bases are jun-cc-pV(n+d)Z for H, B to F and Al to Cl, cc-pwCVnZ for the d block, and aug-cc-pwCVnZ less its highest diffuse shell for the heavier p block, with core potentials from Cu on. The d block's outer cores and the heavier p block's d shells are correlated, and other cores are frozen. On 14 small reactions of ours, the local approximation was 0.014 eV (0.6% of their mean size) from canonical CCSD(T) on average, and at most 0.04 eV (3%), and bound every complex a little too weakly.", "charges_and_bond_orders": "Charges, Wiberg's bond orders (both in intrinsic atomic orbitals) and frontier levels are ωB97M-V's in SMD. Atoms are numbered by their lines in that point's own structure, and angles are in degrees.", "free_energies": "A free energy adds to each method's energy the zero-point and thermal terms of a rigid rotor and harmonic oscillator, with Grimme's free-rotor entropy for soft modes, at 1 mol/L. Each state is the lowest arrangement that was found for it, with no symmetry number or entropy of conformers, so values are for one bond. Changes of conformer and of hydrogen bonds, the moves of protons away from an intermediate's centre or within the reactants' and products' complexes, and a metal's uptake of water are all taken to be fast.", "barriers_and_rates": "The barrier is the largest rise in free energy along the path, from the separate reactants, their complex, or any intermediate that is reached before that rise's top. B3LYP-D4, with estimated thermal terms, judges which minima off the path are so reached. But where such a minimum seemed deep enough to raise the barrier, and its way in lay within about 30 kJ/mol of that top, ωB97M-V at 25 °C settles it for all methods. Every method's barrier is along the path that is lowest by ωB97M-V, which needn't be its own lowest. Rates are Eyring's, with no tunnelling or recrossing. The continuum is that of pure water at 25 °C at every temperature, which is a rough stand-in for a hot or concentrated bath, and its own entropy is counted in the energy. Bringing molecules together costs a gas's entropy here, so a barrier from the separate reactants probably grows too fast with temperature, by roughly 15 kJ/mol in 100 K, and these rates give no reliable activation energy."}, "known_errors": "These calculations missed their check against measurements, in every method. On 31 measured rates of molecules in water, ωB97M-V's barriers are 13 kJ/mol (17%) off on average, which is over a hundredfold in rate. It orders 49 of 53 clearly different pairs of molecules' rates rightly, but its differences are about as far off as the measured ones are large. Against 19 etch rates of Si, Ge and their compounds, each taken as one site's barrier, it's 27 kJ/mol (30%) off, and orders only 16 of 21 clear pairs rightly, so it doesn't predict selectivities. Its 22 activation energies are 30 kJ/mol (51%) too low on average. No molecule tested an oxidation, fluoride's attack on Si, or any bond of Si or Ge but Si–O, and nothing tested HfO₂, ZrO₂, a low-k film or any III–V compound but AlN. The continuum alone hydrates a small ion too weakly, so with few waters the separate reactants lie too high, by tens of kJ/mol where there are none, and the levels above them are too low. The barrier can still be much higher, with so little water to carry a proton or hydrate the group that leaves. Water's own path also runs in such a bath, so a barrier above water's doesn't mean that this etchant slows the step. In our own tests, three new searches in place of the one, with an earlier and less thorough way of following them up, moved 102 barriers by 4 kJ/mol (6%) on average, 13 of them by over 10, and by at most 26. Converging and vibrating the structures again in a triple-zeta basis on every atom moved 21 smaller cases' barriers by 1.2 kJ/mol (1.4%) on average, and by at most 4. The forces leave out the grid's response. Adding it, on a finer grid, moved 34 structures' free energies by 0.3 kJ/mol on average (0.4% of a typical barrier), and by at most 3.", "separate_reactants": {"about": "The zero of every level is the cluster alone at 1 mol/L, and the etchant together with its waters at 1 mol/L, each in the continuum.", "cluster": {"centre": "Si2", "centre's_charge": 2.03, "centre's_neighbours": [{"atoms": "Si2–F5", "group": "F, which leaves", "length_ang": 1.612, "bond_order": 0.62, "charge": -0.59, "hydrogen_bonds_accepted": 0}, {"atoms": "Si2–O1", "group": "OH", "length_ang": 1.621, "bond_order": 0.77, "charge": -0.91, "hydrogen_bonds_accepted": 0, "angle_from_the_leaving_atom": 109}, {"atoms": "Si2–O3", "group": "OH", "length_ang": 1.624, "bond_order": 0.77, "charge": -0.92, "hydrogen_bonds_accepted": 0, "angle_from_the_leaving_atom": 107}, {"atoms": "Si2–O4", "group": "OH", "length_ang": 1.617, "bond_order": 0.77, "charge": -0.91, "hydrogen_bonds_accepted": 0, "angle_from_the_leaving_atom": 111}], "highest_filled_eV": -11.903, "lowest_empty_eV": 0.567}, "etchant_with_its_waters": {"molecules": "H₃O⁺ + H₂O", "highest_filled_eV": -13.067}}, "mechanism": "associative: the centre takes a new group, and the bond breaks afterwards", "lowest_path_found": [{"point": "the reactants' complex", "molecules": "SiH₃O₃F + H₃O⁺ + H₂O", "free_energy_at_25_C_kJ_per_mol": {"ωB97M-V": 28.2, "PBE0-D3(BJ)": 23.5, "r²SCAN-D4": 25.2, "LC-ωPBE-D3(BJ)": 29.8, "CCSD(T)": 27.1, "ωB97M-V in C-PCM": 24.2}, "energy_without_thermal_terms_by_ωB97M-V_kJ_per_mol": -30.6, "centre": "Si2", "centre's_charge": 2.04, "centre's_neighbours": [{"atoms": "Si2–F5", "group": "F, which leaves", "length_ang": 1.6, "bond_order": 0.63, "charge": -0.58, "hydrogen_bonds_accepted": 0}, {"atoms": "Si2–O1", "group": "OH", "length_ang": 1.625, "bond_order": 0.75, "charge": -0.88, "hydrogen_bonds_accepted": 1, "angle_from_the_leaving_atom": 110}, {"atoms": "Si2–O3", "group": "OH", "length_ang": 1.633, "bond_order": 0.73, "charge": -0.87, "hydrogen_bonds_accepted": 1, "angle_from_the_leaving_atom": 109}, {"atoms": "Si2–O4", "group": "OH", "length_ang": 1.616, "bond_order": 0.79, "charge": -0.9, "hydrogen_bonds_accepted": 0, "angle_from_the_leaving_atom": 103}]}, {"point": "saddle 1", "what": "Between the two ends of its descents, Si2–O7 forms.", "unstable_mode_per_cm": "46i", "that_mode_mostly_changes": ["Si2–O7"], "free_energy_at_25_C_kJ_per_mol": {"ωB97M-V": 60.8, "PBE0-D3(BJ)": 65.7, "r²SCAN-D4": 64.1, "LC-ωPBE-D3(BJ)": 66.1, "CCSD(T)": 62.7, "ωB97M-V in C-PCM": 59.4}, "energy_without_thermal_terms_by_ωB97M-V_kJ_per_mol": 5.8, "centre": "Si2", "centre's_charge": 2.0, "centre's_neighbours": [{"atoms": "Si2–F5", "group": "F, which leaves", "length_ang": 1.625, "bond_order": 0.6, "charge": -0.6, "hydrogen_bonds_accepted": 0}, {"atoms": "Si2–O1", "group": "OH", "length_ang": 1.659, "bond_order": 0.67, "charge": -0.83, "hydrogen_bonds_accepted": 1, "angle_from_the_leaving_atom": 98}, {"atoms": "Si2–O3", "group": "OH", "length_ang": 1.627, "bond_order": 0.77, "charge": -0.91, "hydrogen_bonds_accepted": 0, "angle_from_the_leaving_atom": 104}, {"atoms": "Si2–O4", "group": "OH", "length_ang": 1.627, "bond_order": 0.77, "charge": -0.91, "hydrogen_bonds_accepted": 0, "angle_from_the_leaving_atom": 104}, {"atoms": "Si2–O7", "group": "OH₂", "length_ang": 2.46, "bond_order": 0.14, "charge": -0.74, "hydrogen_bonds_accepted": 0, "angle_from_the_leaving_atom": 174}]}, {"point": "intermediate 1", "what": "an adduct", "molecules": "SiH₅O₄F + H₃O⁺", "free_energy_at_25_C_kJ_per_mol": {"ωB97M-V": 57.4, "PBE0-D3(BJ)": 61.0, "r²SCAN-D4": 58.7, "LC-ωPBE-D3(BJ)": 59.5, "CCSD(T)": 59.7, "ωB97M-V in C-PCM": 57.2}, "energy_without_thermal_terms_by_ωB97M-V_kJ_per_mol": -4.8, "centre": "Si2", "centre's_charge": 1.97, "centre's_neighbours": [{"atoms": "Si2–F5", "group": "F, which leaves", "length_ang": 1.661, "bond_order": 0.55, "charge": -0.62, "hydrogen_bonds_accepted": 0}, {"atoms": "Si2–O1", "group": "OH", "length_ang": 1.685, "bond_order": 0.63, "charge": -0.81, "hydrogen_bonds_accepted": 1, "angle_from_the_leaving_atom": 92}, {"atoms": "Si2–O3", "group": "OH", "length_ang": 1.646, "bond_order": 0.74, "charge": -0.91, "hydrogen_bonds_accepted": 0, "angle_from_the_leaving_atom": 98}, {"atoms": "Si2–O4", "group": "OH", "length_ang": 1.646, "bond_order": 0.74, "charge": -0.91, "hydrogen_bonds_accepted": 0, "angle_from_the_leaving_atom": 98}, {"atoms": "Si2–O7", "group": "OH₂", "length_ang": 2.001, "bond_order": 0.32, "charge": -0.69, "hydrogen_bonds_accepted": 0, "angle_from_the_leaving_atom": 177}]}, {"point": "saddle 2", "what": "Between the two ends of its descents, Si2–F5 breaks and H13 moves from O6 to F5.", "unstable_mode_per_cm": "151i", "that_mode_mostly_changes": ["Si2–F5"], "free_energy_at_25_C_kJ_per_mol": {"ωB97M-V": 110.9, "PBE0-D3(BJ)": 115.3, "r²SCAN-D4": 113.4, "LC-ωPBE-D3(BJ)": 114.3, "CCSD(T)": 117.7, "ωB97M-V in C-PCM": 106.7}, "energy_without_thermal_terms_by_ωB97M-V_kJ_per_mol": 57.9, "centre": "Si2", "centre's_charge": 1.97, "centre's_neighbours": [{"atoms": "Si2–F5", "group": "FH, which leaves", "length_ang": 2.309, "bond_order": 0.17, "charge": -0.54, "hydrogen_bonds_accepted": 0}, {"atoms": "Si2–O1", "group": "OH₂", "length_ang": 1.799, "bond_order": 0.45, "charge": -0.66, "hydrogen_bonds_accepted": 0, "angle_from_the_leaving_atom": 174}, {"atoms": "Si2–O3", "group": "OH", "length_ang": 1.616, "bond_order": 0.8, "charge": -0.9, "hydrogen_bonds_accepted": 0, "angle_from_the_leaving_atom": 83}, {"atoms": "Si2–O4", "group": "OH", "length_ang": 1.616, "bond_order": 0.8, "charge": -0.9, "hydrogen_bonds_accepted": 0, "angle_from_the_leaving_atom": 82}, {"atoms": "Si2–O7", "group": "OH", "length_ang": 1.615, "bond_order": 0.78, "charge": -0.9, "hydrogen_bonds_accepted": 0, "angle_from_the_leaving_atom": 86}], "other_changing_bonds": [{"atoms": "F5–H13", "length_ang": 1.067, "bond_order": 0.48}, {"atoms": "O6–H13", "length_ang": 1.305, "bond_order": 0.33}]}, {"point": "the products' complex", "molecules": "SiH₄O₄ + HF + H₃O⁺", "free_energy_at_25_C_kJ_per_mol": {"ωB97M-V": 72.2, "PBE0-D3(BJ)": 68.3, "r²SCAN-D4": 72.4, "LC-ωPBE-D3(BJ)": 73.3, "CCSD(T)": 72.5, "ωB97M-V in C-PCM": 71.5}, "energy_without_thermal_terms_by_ωB97M-V_kJ_per_mol": 15.5, "centre": "Si2", "centre's_charge": 2.0, "centre's_neighbours": [{"atoms": "Si2–F5", "group": "FH, which leaves", "length_ang": 3.795, "bond_order": 0, "charge": -0.51, "hydrogen_bonds_accepted": 1}, {"atoms": "Si2–O1", "group": "OH", "length_ang": 1.622, "bond_order": 0.79, "charge": -0.91, "hydrogen_bonds_accepted": 0}, {"atoms": "Si2–O3", "group": "OH", "length_ang": 1.651, "bond_order": 0.69, "charge": -0.85, "hydrogen_bonds_accepted": 1}, {"atoms": "Si2–O4", "group": "OH", "length_ang": 1.619, "bond_order": 0.78, "charge": -0.91, "hydrogen_bonds_accepted": 0}, {"atoms": "Si2–O7", "group": "OH", "length_ang": 1.649, "bond_order": 0.69, "charge": -0.84, "hydrogen_bonds_accepted": 1}], "imaginary_modes_counted_as_real_per_cm": ["41i"]}], "barrier": {"at_25_C_kJ_per_mol": {"ωB97M-V": 110.9, "PBE0-D3(BJ)": 115.3, "r²SCAN-D4": 113.4, "LC-ωPBE-D3(BJ)": 114.3, "CCSD(T)": 117.7, "ωB97M-V in C-PCM": 106.7}, "range_over_the_methods_kJ_per_mol": 11.0, "that_range_as_percent_of_ωB97M-V's_barrier": 10, "by_ωB97M-V_it_runs": "from the separate reactants to saddle 2", "its_parts_by_ωB97M-V_kJ_per_mol": {"energy_in_a_vacuum": -25.6, "the_continuum": 83.4, "zero_point_energy": 9.4, "thermal_enthalpy": -0.8, "minus_T_times_entropy": 44.4}, "the_same_rise_by_the_structures'_B3LYP-D4_kJ_per_mol": 114.3}, "rates": [{"celsius": 25, "barrier_by_ωB97M-V_kJ_per_mol": 110.9, "log10_of_the_rate_per_second_with_1_mol_per_L_of_etchant": {"ωB97M-V": -6.6, "PBE0-D3(BJ)": -7.4, "r²SCAN-D4": -7.1, "LC-ωPBE-D3(BJ)": -7.2, "CCSD(T)": -7.8, "ωB97M-V in C-PCM": -5.9}, "log10_of_the_dilute_rate_constant_from_the_separate_reactants_by_ωB97M-V_L_per_mol_s": -6.6}, {"celsius": 80, "barrier_by_ωB97M-V_kJ_per_mol": 119.3, "log10_of_the_rate_per_second_with_1_mol_per_L_of_etchant": {"ωB97M-V": -4.8, "PBE0-D3(BJ)": -5.4, "r²SCAN-D4": -5.2, "LC-ωPBE-D3(BJ)": -5.3, "CCSD(T)": -5.8, "ωB97M-V in C-PCM": -4.2}}, {"celsius": 160, "barrier_by_ωB97M-V_kJ_per_mol": 131.5, "log10_of_the_rate_per_second_with_1_mol_per_L_of_etchant": {"ωB97M-V": -2.9, "PBE0-D3(BJ)": -3.4, "r²SCAN-D4": -3.2, "LC-ωPBE-D3(BJ)": -3.3, "CCSD(T)": -3.7, "ωB97M-V in C-PCM": -2.4}}], "net_reaction": {"about": "That bond's reaction with the neutral reagent, between separate molecules in the continuum with no explicit water, each at 1 mol/L but for water, which is pure. Against eight measured equilibria, ωB97M-V's net reactions are 28 kJ/mol (109%) too favourable for the four in which HF replaces a borate's OH, and 6 (47%) off on average for the rest. Against the NBS tables (Wagman et al., J. Phys. Chem. Ref. Data 11, Suppl. 2, 1982), ωB97M-V in SMD hydrates a lone HF 14 kJ/mol (43%) too weakly, and a water 4 kJ/mol (16%) too strongly, which by itself makes the side with HF too high.", "smiles": "O + O[Si](O)(O)F >> F + O[Si](O)(O)O", "free_energy_at_25_C_kJ_per_mol": {"ωB97M-V": 34.2, "PBE0-D3(BJ)": 32.8, "r²SCAN-D4": 36.2, "LC-ωPBE-D3(BJ)": 33.0, "CCSD(T)": 35.1, "ωB97M-V in C-PCM": 31.8}, "energy_without_thermal_terms_by_ωB97M-V_kJ_per_mol": 40.0}, "starts_in_the_search": 10822, "series": ["Si–F, with OH or F on the centre, in which what changes is the number of F groups on the centre", "Si–F, with OH or OSiH₃ on the centre, in which what changes is the number of OSiH₃ groups on the centre", "Si(OH)₃–F with each etchant"], "structures_ang": {"the separate cluster": ["O -1.087 -1.129 0.441", "Si -0.142 0.113 -0.001", "O 1.451 -0.195 -0.054", "O -0.678 0.520 -1.471", "F -0.366 1.325 1.038", "H -0.945 -1.585 1.284", "H 1.980 -0.239 0.757", "H -0.212 1.190 -1.994"], "the reactants' complex": ["O -1.458 -0.028 0.150", "Si -0.852 1.449 -0.151", "O 0.745 1.183 -0.361", "O -1.211 2.585 0.942", "F -1.472 2.032 -1.506", "O 1.986 -1.164 -0.351", "O -0.064 -2.420 0.111", "H -2.395 -0.130 0.385", "H 1.351 1.935 -0.469", "H -0.945 2.479 1.869", "H -0.698 -1.664 0.116", "H 2.611 -1.229 0.395", "H 1.619 -0.230 -0.356", "H -0.331 -2.994 -0.626", "H 1.114 -1.802 -0.148"], "saddle 1": ["O 0.138 0.661 -0.425", "Si -0.070 -0.766 0.393", "O -1.419 -0.870 1.298", "O 0.350 -2.110 -0.422", "F 1.123 -0.567 1.478", "O 1.662 2.554 0.069", "O -1.807 -0.840 -1.347", "H -0.462 0.827 -1.173", "H -1.321 -0.762 2.257", "H 1.201 -2.519 -0.199", "H 1.439 2.938 0.940", "H 2.584 2.233 0.122", "H 1.015 1.731 -0.127", "H -1.735 -1.637 -1.896", "H -2.699 -0.873 -0.967"], "intermediate 1": ["O -0.304 -0.826 -0.194", "Si 0.307 0.607 0.448", "O -0.611 1.396 1.562", "O 1.925 0.873 0.311", "F -0.174 1.474 -0.886", "O -1.326 -1.234 -2.372", "O 0.840 -0.529 2.007", "H -0.865 -1.020 -1.396", "H -1.185 2.093 1.210", "H 2.196 1.400 -0.457", "H -2.107 -0.660 -2.498", "H -0.695 -1.017 -3.085", "H -0.215 -1.644 0.320", "H 1.796 -0.603 2.173", "H 0.418 -0.309 2.857"], "saddle 2": ["O -0.118 2.653 -0.259", "Si -0.311 0.867 -0.174", "O -0.413 0.605 -1.766", "O -1.620 0.979 0.766", "F -0.795 -1.388 -0.060", "O 0.938 -2.803 0.731", "O 1.134 0.485 0.441", "H -0.887 3.242 -0.390", "H -0.515 -0.310 -2.070", "H -2.088 0.161 0.998", "H 0.900 -3.682 0.314", "H 1.809 -2.436 0.498", "H -0.010 -2.026 0.281", "H 1.314 0.602 1.387", "H 0.661 3.051 -0.695"], "the products' complex": ["O -1.065 -1.668 1.622", "Si -0.387 -0.255 1.202", "O 1.010 -0.463 0.347", "O -0.199 0.625 2.548", "F -0.739 1.558 -2.112", "O 1.543 0.284 -2.041", "O -1.275 0.628 0.131", "H -1.163 -2.382 0.973", "H 1.755 -0.930 0.760", "H -0.029 0.198 3.402", "H 1.579 -0.477 -2.654", "H 0.728 0.821 -2.263", "H 1.386 -0.069 -1.086", "H -0.981 1.208 -1.221", "H -2.164 0.923 0.392"]}, "run_times": ["search by a learned potential (OrbMol-v2) plus a model of solvation (15 atoms): 1,013 s on 16 vCPUs (AMD EPYC).", "convergence of saddles, with the descents to their ends, by B3LYP-D4 in C-PCM water, in PySCF, 3 runs (15 atoms): 357 to 915 s each on 4 vCPUs (AMD EPYC).", "relaxation of the lowest candidates by B3LYP-D4 in C-PCM water, in PySCF, 10 runs (2 to 15 atoms): 12 to 297 s each on 4 vCPUs (AMD EPYC, Intel Xeon).", "vibrations by B3LYP-D4 in C-PCM water, in PySCF, 6 runs (15 atoms): 123 to 145 s each on 16 vCPUs (AMD EPYC, Intel Xeon).", "def2-TZVPD single points in PySCF, in four functionals in SMD water, and in ωB97M-V also in C-PCM and a vacuum, 11 runs (2 to 15 atoms): 11 to 260 s each on 4 vCPUs (AMD EPYC, Intel Xeon).", "search by a learned potential (OrbMol-v2) plus a model of solvation, 5 runs (2 to 9 atoms): 10 to 208 s each on 4 vCPUs (AMD EPYC).", "vibrations by B3LYP-D4 in C-PCM water, in PySCF, 5 runs (2 to 9 atoms): 7 to 67 s each on 4 vCPUs (AMD EPYC)."]}